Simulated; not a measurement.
{"material": "amorphous Sb₁₁Te₆₉Se₁₁S₉", "nominal_atomic_percent": {"S": 9.0, "Sb": 11.0, "Se": 11.0, "Te": 69.0}, "how_its_cells_were_made": "A learned potential (a NEP) cooled 6 melts of about 100 atoms (starting temperature 1200 K) at 0.7 to 2.1 K/ps, under 0.3 GPa, and another, PET-MAD, annealed them. VASP, in r²SCAN+rVV10 without spin, then relaxed each glass's atoms and volume at 0 K. The melts were cooled under a load, which was chosen to bring six trial glasses near their measured densities. So fast a quench leaves more disorder than a real glass has, and the composition may really crystallise or unmix.", "cell": "Number 2 of 5. One cell's values scatter about the glass's.", "atoms_in_the_cell": {"S": 9, "Sb": 12, "Se": 11, "Te": 70}, "structure": {"method": "A learned potential's quench, last relaxed in r²SCAN+rVV10 by our DFT code.", "cubic_cell_side_angstrom": 15.261, "positions_angstrom": {"S": [[10.83, 7.74, 3.85], [10.0, 10.37, 8.61], [14.21, 5.26, 1.86], [9.07, 13.29, 6.95], [6.31, 14.19, 9.26], [13.42, 5.59, 9.32], [14.28, 8.76, 2.98], [14.59, 3.32, 13.9], [11.86, 2.73, 2.96]], "Sb": [[7.95, 12.04, 8.79], [0.06, 4.49, 8.18], [10.2, 9.01, 5.99], [7.28, 14.77, 11.35], [1.49, 2.27, 13.51], [11.9, 9.5, 2.53], [11.25, 12.2, 7.53], [13.72, 3.56, 11.58], [11.82, 5.71, 1.68], [11.87, 5.92, 7.42], [14.12, 2.73, 1.89], [13.16, 2.53, 5.47]], "Se": [[12.54, 8.37, 7.13], [11.35, 11.17, 5.1], [11.48, 4.39, 14.61], [0.14, 2.3, 4.13], [9.66, 13.46, 10.81], [14.21, 2.19, 8.05], [10.24, 12.93, 1.41], [0.81, 4.09, 10.74], [12.15, 7.96, 0.4], [6.25, 12.84, 12.8], [13.6, 5.19, 5.64]], "Te": [[6.14, 7.13, 5.22], [0.42, 7.18, 14.56], [15.1, 9.89, 4.94], [14.84, 11.6, 8.19], [11.02, 0.12, 2.29], [13.49, 8.97, 11.03], [14.7, 14.33, 7.77], [8.07, 3.46, 9.4], [2.5, 6.05, 13.17], [2.68, 9.0, 10.31], [7.14, 5.72, 2.36], [7.35, 10.87, 15.25], [4.9, 5.34, 9.13], [1.18, 6.26, 4.02], [9.05, 2.57, 15.03], [5.61, 13.53, 5.94], [5.72, 2.85, 5.85], [2.18, 13.1, 11.47], [11.7, 0.48, 13.83], [4.66, 7.5, 14.31], [1.81, 14.59, 5.62], [10.44, 13.18, 14.11], [4.58, 1.79, 11.3], [9.92, 2.53, 6.86], [7.86, 12.86, 3.81], [3.63, 6.14, 2.79], [7.08, 4.54, 15.04], [12.72, 14.53, 5.57], [8.86, 9.91, 12.28], [2.33, 10.64, 3.87], [5.94, 12.5, 1.82], [0.31, 9.67, 13.37], [6.49, 8.29, 9.07], [10.09, 2.37, 11.03], [2.06, 0.13, 1.66], [13.53, 11.77, 10.99], [3.78, 14.41, 14.78], [6.27, 10.6, 11.27], [6.38, 3.86, 11.69], [10.08, 5.88, 11.24], [0.41, 14.86, 13.84], [4.09, 14.78, 3.78], [2.23, 2.86, 0.97], [7.31, 9.67, 4.22], [8.15, 6.25, 6.85], [7.79, 0.53, 3.45], [1.4, 12.14, 1.73], [7.54, 0.76, 6.41], [8.49, 8.97, 1.76], [14.15, 13.15, 3.65], [12.68, 11.53, 13.85], [3.43, 11.57, 9.45], [3.76, 5.47, 6.57], [3.79, 2.67, 8.76], [2.49, 11.01, 14.68], [13.77, 0.01, 11.84], [1.2, 0.04, 10.16], [5.83, 3.28, 3.13], [10.91, 0.15, 9.65], [5.43, 1.28, 14.77], [3.59, 14.51, 7.72], [12.41, 6.02, 12.85], [0.27, 8.41, 9.19], [13.56, 14.7, 1.36], [8.49, 7.29, 12.98], [9.42, 4.46, 4.99], [3.53, 8.53, 1.31], [7.77, 0.09, 0.49], [1.98, 7.78, 6.18], [5.99, 10.37, 7.27]]}}, "density": {"method": "The volume that VASP's r²SCAN+rVV10 gave after the learned potential's quench.", "known_error": "It was about 4% under the measured density in 32 chalcogenide glasses and films.", "g_per_cm3": 5.4}, "thermal_conductivity": {"method": "Calculated by the harmonic theory of Allen and Feldman, in r²SCAN+rVV10 without spin, by our plane-wave PAW DFT code. That relaxed the cell's atoms again at its volume, to 0.003 eV/Å, and found its force constants by perturbation theory, at 300 eV and Γ. They were interpolated to 4×4×4 wavevectors. The long-ranged forces of the Born charges are left out in this cell, where the filled and empty levels at that k-point, which may be a defect's, lie within 0.5 eV, and the levels there are smeared by 0.05 eV. A mode's diffusivity sums its couplings to the others by the heat flux, and we gave that sum's delta function a Gaussian's standard deviation of 0.26 meV, which is four spacings of the lower half of the modes. The modes have Bose–Einstein statistics, and the structure is frozen at every temperature. Anharmonicity, the long free paths of sound waves, any electrons' heat and a film's interfaces are left out.", "known_error": "It usually reads low, and it failed its check on changes. For about 35 chalcogenide glasses and films at room temperature, it gave a median of about 0.75 of the measured value, and 0.6 to 1.15 for eight in ten. Most bulk selenides read about 0.7, as did Ge₂Sb₂Te₅, the best-measured film, while one laboratory's films and two Te-rich glasses mostly read high. It followed the changes among bulk Ge–Ga–Se glasses, but among like tellurides it did worse than assuming none. Other temperatures are unchecked, and many such glasses soften or crystallise below 600 K.", "at_300_k_w_per_m_k": 0.139, "along_x_y_and_z_at_300_k_w_per_m_k": [0.122, 0.145, 0.152], "by_temperature_w_per_m_k": {"100 K": 0.132, "150 K": 0.136, "200 K": 0.138, "250 K": 0.139, "300 K": 0.139, "400 K": 0.14, "500 K": 0.14, "600 K": 0.14}}, "notes_on_the_results": {"remarks": ["1 of the 6 melts showed Bragg peaks at first, and ended amorphous only when cooled again, faster.", "One melt gave no relaxation. The relaxation stalled."]}, "run_times": ["r²SCAN+rVV10 relaxation, perturbation theory and Allen–Feldman sums in our DFT code (102 atoms): 3,095 s on 16 vCPUs (AMD EPYC)."]}